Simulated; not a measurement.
{"material": "amorphous Pb₄₀Te₆₀ oxide", "nominal_atomic_percent": {"O": 61.54, "Pb": 15.38, "Te": 23.08}, "how_its_cells_were_made": "The learned potential PET-MAD-S 1.6 cooled 6 melts of about 100 atoms (starting temperature 3300 to 3700 K) at 73 to 81 K/ps, with its pressure corrected to DFT's, to 45% of their starting temperature, and then to 300 K in a few ps. VASP, in r²SCAN+rVV10 without spin, then relaxed each glass's atoms and volume at 0 K. Springs kept the hot anions from pairing. So fast a quench leaves more disorder than a real glass has, and the composition may really crystallise or unmix.", "cell": "Number 3 of 6. One cell's values scatter about the glass's.", "atoms_in_the_cell": {"O": 61, "Pb": 15, "Te": 23}, "structure": {"method": "A learned potential's quench, last relaxed in r²SCAN+rVV10 by our DFT code.", "cubic_cell_side_angstrom": 12.084, "positions_angstrom": {"O": [[10.12, 10.14, 9.87], [6.59, 7.69, 4.51], [7.85, 2.46, 10.7], [5.15, 0.81, 5.03], [12.06, 1.95, 7.27], [5.01, 8.59, 8.38], [10.47, 5.56, 10.22], [0.82, 5.94, 7.55], [1.4, 5.6, 10.57], [5.91, 0.18, 10.66], [3.23, 7.56, 6.21], [9.08, 0.36, 4.34], [7.42, 8.16, 9.91], [1.84, 4.14, 1.27], [8.02, 4.4, 0.73], [2.61, 8.9, 10.32], [7.34, 8.96, 6.78], [11.97, 4.84, 3.16], [7.44, 10.68, 9.17], [2.01, 2.93, 5.61], [11.92, 0.8, 4.21], [5.2, 4.86, 7.88], [9.28, 10.87, 7.22], [1.32, 8.66, 7.81], [9.53, 3.18, 6.24], [1.88, 10.37, 0.25], [9.73, 7.36, 0.19], [4.92, 9.73, 5.65], [5.65, 0.26, 7.69], [6.91, 2.44, 6.47], [0.93, 2.58, 10.92], [2.37, 7.52, 0.75], [8.61, 9.71, 4.16], [10.11, 0.86, 9.09], [4.9, 7.58, 11.0], [7.98, 7.63, 2.38], [2.65, 1.5, 7.96], [11.31, 4.36, 0.51], [6.49, 9.6, 0.55], [3.74, 3.97, 10.08], [9.57, 4.95, 4.26], [11.94, 7.76, 9.67], [5.08, 4.38, 4.95], [9.99, 2.94, 2.47], [11.81, 11.88, 11.92], [10.32, 2.17, 11.53], [4.67, 11.85, 1.16], [11.57, 9.24, 0.85], [12.02, 11.32, 7.55], [6.01, 10.57, 3.12], [7.67, 4.4, 8.84], [10.5, 11.34, 2.22], [10.2, 5.87, 6.78], [5.57, 2.36, 9.11], [2.32, 5.27, 3.85], [3.66, 2.97, 2.92], [2.44, 8.78, 3.81], [5.71, 2.78, 0.39], [0.49, 7.87, 5.48], [10.39, 8.05, 2.95], [4.97, 5.52, 2.28]], "Pb": [[9.76, 3.35, 9.36], [1.68, 3.62, 9.09], [0.51, 10.19, 9.62], [5.63, 7.84, 2.44], [2.95, 7.15, 8.87], [8.24, 6.11, 11.02], [1.03, 7.2, 2.87], [4.02, 11.23, 3.94], [8.43, 2.48, 4.25], [3.08, 5.02, 6.05], [9.62, 12.01, 11.18], [7.29, 4.78, 6.69], [3.35, 5.32, 0.06], [4.16, 1.36, 11.57], [7.3, 11.05, 5.54]], "Te": [[10.7, 11.51, 4.13], [0.29, 10.91, 1.32], [11.87, 7.45, 7.46], [5.78, 9.04, 10.12], [11.88, 6.49, 11.1], [5.29, 3.91, 3.15], [3.23, 9.0, 12.08], [10.59, 0.41, 7.33], [9.61, 8.78, 1.37], [8.85, 9.53, 8.57], [6.43, 11.25, 1.39], [5.65, 4.23, 9.59], [1.72, 3.65, 3.08], [5.13, 1.84, 6.6], [1.58, 1.29, 6.45], [8.58, 7.86, 4.22], [2.1, 8.96, 5.69], [5.65, 8.17, 6.42], [10.28, 4.76, 2.24], [7.6, 2.62, 0.47], [6.85, 0.76, 9.17], [11.93, 2.53, 0.33], [10.79, 4.49, 5.69]]}}, "density": {"method": "The volume that VASP's r²SCAN+rVV10 gave after the learned potential's quench.", "known_error": "It was 4% from the measured density (root mean square) in 45 oxide glasses and dense films.", "g_per_cm3": 6.61}, "thermal_conductivity": {"method": "Calculated by the harmonic theory of Allen and Feldman, in r²SCAN+rVV10 without spin, by our plane-wave PAW DFT code. That relaxed the cell's atoms again at its volume, to 0.003 eV/Å, and found its force constants by perturbation theory, at 500 eV and Γ. They were interpolated to 4×4×4 wavevectors, with the long-ranged forces of the Born charges. A mode's diffusivity sums its couplings to the others by the heat flux, and we gave that sum's delta function a Gaussian's standard deviation of 0.73 meV, which is four spacings of the lower half of the modes. The modes have Bose–Einstein statistics, and the structure is frozen at every temperature. Anharmonicity, the long free paths of sound waves, any electrons' heat and a film's interfaces are left out.", "known_error": "It usually reads low, and it failed its check on films. For about 55 bulk oxide glasses at room temperature, it gave a median 0.8 of the measured value, and 0.65 to 1.1 for eight in ten. About a quarter of those were measured as diffusivities, which we multiplied by our own heat capacities. For 19 oxide and nitride films the median was 0.8 too, but that range was 0.5 to 1.6, and it predicted the changes between one laboratory's films no better than assuming none. In–Zn and In–Ga–Zn oxides read 0.45 to 0.75, and no oxide of Hf or Zr could be checked. Other temperatures are nearly unchecked, and the cold values can be much lower still, as Si₃N₄'s was at 100 K.", "at_300_k_w_per_m_k": 0.399, "along_x_y_and_z_at_300_k_w_per_m_k": [0.429, 0.345, 0.424], "by_temperature_w_per_m_k": {"100 K": 0.252, "150 K": 0.311, "200 K": 0.351, "250 K": 0.379, "300 K": 0.399, "400 K": 0.425, "500 K": 0.439, "600 K": 0.448}}, "dielectric_response": {"method": "Perturbation theory in r²SCAN+rVV10 by our DFT code, on a shifted 2×2×2 mesh, with the ions' part from the harmonic modes at Γ. One soft mode can dominate that part in a cell.", "known_error": "These weren't themselves checked against measurements. In 356 oxide cells both constants were a median 2% above those of a method in VASP, whose static constant erred by about 25% against measured oxides. That one was 1.6 to 1.8 times too high for five of nine films with much La or Zr, and only 0.4 to 0.6 of the four highest measured constants, those of Nb₂O₅, SrTa₂O₆, LaLuO₃ and a bismuth borate.", "electronic_dielectric_constant": 4.6, "static_dielectric_constant": 29.7, "mean_born_charges_e": {"O": -2.25, "Pb": 3.2, "Te": 3.87}}, "run_times": ["r²SCAN+rVV10 relaxation, perturbation theory with a field and Allen–Feldman sums in our DFT code (99 atoms): 973 s on 16 vCPUs (AMD EPYC)."]}